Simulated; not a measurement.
{"formula": "Ba3NpO6", "space_group": "C2/m", "property": "magnetic ground state among collinear orders", "method": {"name": "r²SCAN", "program": "dft", "known_error": "On compounds of Ce, Yb and the actinides in our tests, it told rightly whether a magnet has a net moment or is an antiferromagnet in 29 of 41, and gave moments to 30 of 43 that have no magnetic order."}, "notes": ["The moments are spins alone, and a site's is that within a sphere whose radius is about 0.4 of its atom's shortest bond.", "A label such as O1 counts that element's sites, in the structure's order.", "The values with spin–orbit coupling rest on a further run, with no atom moved and the spins started along c. All the others leave it out. A small change in an actinide's spin doesn't show that the coupling matters little.", "A partly filled 5f shell has several states in r²SCAN, and a calculation can end in one that is up to 0.1 eV per atom above the lowest, with another gap and another ranking of the magnetic orders.", "The moments on neptunium are the spins alone, without the orbital moment, which opposes the spin and is usually as large or larger. The real moments on neptunium, and their order, may be quite different, or they may vanish.", "r²SCAN puts the filled 5f levels of neptunium too high and the empty ones too low, so the real gap may be much wider than r²SCAN's, as it was by 1.5 to 2 eV in our tests of three dioxides.", "With spin–orbit coupling a gap in r²SCAN is usually too narrow, so it needn't be nearer the real one than the gap without."], "caution": "Some of these results are doubtful; see the notes after them.", "values": {"magnetic_order": "antiferromagnetic", "kind_of_order_is_decided_in_this_method": false, "net_moment_μB_per_formula_unit": 0.0, "site_moments_μB": {"Np": [1.03, -1.03], "O1": [0.05, -0.05], "O2": [0.04, -0.04]}, "with_spin_orbit": {"sizes_of_spin_moments_μB": {"Np": 0.96}}, "without_it_on_the_same_k_points": {"sizes_of_spin_moments_μB": {"Np": 1.03}}, "list_of_orders": [{"order": "the ground state's order (spins opposed in 2/3 of the Np–Np pairs at 6.29 Å, none at 6.45 Å and half at 6.48 Å)", "energy_meV_per_magnetic_atom": -0.5}, {"order": "spins opposed in none of the Np–Np pairs at 6.29 Å, all at 6.45 Å and all at 6.48 Å", "energy_meV_per_magnetic_atom": -0.4}, {"order": "spins opposed in 2/3 of the Np–Np pairs at 6.29 Å, all at 6.45 Å and none at 6.48 Å", "energy_meV_per_magnetic_atom": -0.4}, {"order": "parallel spins", "energy_meV_per_magnetic_atom": 0}]}, "structure": {"cell": {"a": 10.884, "b": 6.303, "c": 6.45, "beta": 123.9}, "sites": [["Ba", "2a", 0, 0, 0], ["Ba", "4i", 0.2457, 0, 0.7265], ["Np", "2d", 0, 0.5, 0.5], ["O", "4i", 0.2885, 0, 0.177], ["O", "8j", 0.067, 0.2709, 0.3514]], "relaxed_in": "r²SCAN", "starting_structure": "a calculated one from the Alexandria database"}, "ground_state": {"method": "r²SCAN", "program": "dft", "energy_above_hull_meV_per_atom": 10}, "notes_on_the_results": {"notes": ["By their coarse meshes of k-points, the list's energies can be several meV off.", "The lowest orders that were compared lie within 1 meV per magnetic atom of each other, so in this method the crystal would order only below about 10 K, if at all, unless other pairs of spins couple more strongly.", "The crystal lies 10 meV per atom above another structure of this formula, one from our own calculations in space group P2_1/c.", "The magnetic order is undecided, since the lowest states are too close to rank with confidence. One of them has a net moment of 1.0 μB per formula unit, and the values are for another. Spins are opposed in 2/3 of the Np–Np pairs at 6.29 Å and in none at 6.45 Å. The spins form alternating (110) layers, 5.2 Å apart. With its spins parallel, the net moment is 1.00 μB per formula unit, which counts the spin outside the spheres too.", "This is the lowest state found from seven collinear starts. The list's distances and energies, per Np, are from rougher runs with fewer k-points, on the structure relaxed from parallel spins. With the full k-points, and relaxed only where that promised a gain, this state lies 0.4 meV per Np below parallel spins. Relaxing this order promised next to no gain, so its structure is the one to which the parallel start relaxed. The list leaves out further states, from 0.0 up."]}}